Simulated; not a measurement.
{"series": "Core levels of the products of the adsorption of SiBr4 on monoclinic HfO₂(-111)", "what_changes": "how the surface is ended", "about": "These values are gathered from the members' own records, and the series may have further members that aren't given here. A pair of members is compared in the methods that have both. The methods disagree on it if two put it in opposite orders, each by more than any stated margin, and it's otherwise too close to tell if one is within that margin. Signs are counted likewise. A percentage is null where the mean size is within the margin. Agreement between methods doesn't show that they're right.", "quantities": [{"quantity": "Si 2p3/2 binding energy from the clean face's vacuum level, in eV", "methods_and_checks": ["Plane-wave PAW DFT in VASP 6.6.1, as the difference of total energies with and without a core hole, corrected on a surface for the hole's periodic images. Each functional takes the same structure, which r²SCAN+rVV10 in our DFT code relaxed, mostly from a learned potential's proposal. Each element's binding energies are tied to one measured line, so the functionals' agreement on their size shows little, and it's their changes between members that test them. The runs have a frozen core, and on our test molecules r²SCAN's 2p shifts of Al, Si, P and S were on average 6 to 7% larger than all-electron PySCF's, by up to 0.6 eV, and some metals' were off by as large a share or more. A small shift whose initial- and final-state parts nearly cancel can be off by a larger one. A member with unlike atoms of an element gives the sort that its note names. Unless the quantity names an element, that atom can be of another element from one member to the next, as the one that binds comes first. Outside metals each face has its own zero, its vacuum level, so a change of binding energy between faces includes that of their potentials, and spectra wouldn't show it as it stands. Members can differ in their site and coverage, and their own records have the known errors."], "members": [{"member": "bare monoclinic HfO₂(-111)", "note": "2p3/2 of Si in Br3Si, bonded to 3 Br, and to O of the surface; its sort is unchecked against measurements", "r²SCAN": 108.71, "HSE06": 108.81, "PBEsol": 108.5}, {"member": "hydroxylated monoclinic HfO₂(-111), with 2.3 terminal OH and 2.3 bridging OH per nm²", "note": "2p3/2 of Si in Br3Si, bonded to 3 Br, and to 2 O of the surface; its sort is unchecked against measurements", "r²SCAN": 108.14, "HSE06": 108.27, "PBEsol": 107.91}], "agreement": {"margin": 0.1, "all methods": {"on_each_member's_sign": {"agree": 2, "disagree": 0}, "on_each_pair's_order": {"agree": 1, "disagree": 0}}, "HSE06 against r²SCAN": {"on_each_member's_sign": {"agree": 2, "disagree": 0}, "on_each_pair's_order": {"agree": 1, "disagree": 0}, "mean_difference": 0.115, "mean_absolute_difference_as_percent_of_the_mean_size": 0.1, "mean_absolute_difference_in_changes_between_members_as_percent_of_their_mean_size": 5.3}, "PBEsol against r²SCAN": {"on_each_member's_sign": {"agree": 2, "disagree": 0}, "on_each_pair's_order": {"agree": 1, "disagree": 0}, "mean_difference": -0.22, "mean_absolute_difference_as_percent_of_the_mean_size": 0.2, "mean_absolute_difference_in_changes_between_members_as_percent_of_their_mean_size": 3.5}}}, {"quantity": "shift from free SiBr4's Si bonded to 4 Br, in eV", "methods_and_checks": ["Plane-wave PAW DFT in VASP 6.6.1, as the difference of total energies with and without a core hole, corrected on a surface for the hole's periodic images. Each functional takes the same structure, which r²SCAN+rVV10 in our DFT code relaxed, mostly from a learned potential's proposal. Each element's binding energies are tied to one measured line, so the functionals' agreement on their size shows little, and it's their changes between members that test them. The runs have a frozen core, and on our test molecules r²SCAN's 2p shifts of Al, Si, P and S were on average 6 to 7% larger than all-electron PySCF's, by up to 0.6 eV, and some metals' were off by as large a share or more. A small shift whose initial- and final-state parts nearly cancel can be off by a larger one. A member with unlike atoms of an element gives the sort that its note names. Unless the quantity names an element, that atom can be of another element from one member to the next, as the one that binds comes first. Outside metals each face has its own zero, its vacuum level, so a change of binding energy between faces includes that of their potentials, and spectra wouldn't show it as it stands. Members can differ in their site and coverage, and their own records have the known errors."], "members": [{"member": "bare monoclinic HfO₂(-111)", "note": "2p3/2 of Si in Br3Si, bonded to 3 Br, and to O of the surface; counted from free SiBr4's Si bonded to 4 Br; its sort is unchecked against measurements", "r²SCAN": -0.95, "HSE06": -0.92, "PBEsol": -0.98}, {"member": "hydroxylated monoclinic HfO₂(-111), with 2.3 terminal OH and 2.3 bridging OH per nm²", "note": "2p3/2 of Si in Br3Si, bonded to 3 Br, and to 2 O of the surface; counted from free SiBr4's Si bonded to 4 Br; its sort is unchecked against measurements", "r²SCAN": -1.51, "HSE06": -1.47, "PBEsol": -1.57}], "agreement": {"margin": 0.1, "all methods": {"on_each_member's_sign": {"agree": 2, "disagree": 0}, "on_each_pair's_order": {"agree": 1, "disagree": 0}}, "HSE06 against r²SCAN": {"on_each_member's_sign": {"agree": 2, "disagree": 0}, "on_each_pair's_order": {"agree": 1, "disagree": 0}, "mean_difference": 0.035, "mean_absolute_difference_as_percent_of_the_mean_size": 2.8, "mean_absolute_difference_in_changes_between_members_as_percent_of_their_mean_size": 1.8}, "PBEsol against r²SCAN": {"on_each_member's_sign": {"agree": 2, "disagree": 0}, "on_each_pair's_order": {"agree": 1, "disagree": 0}, "mean_difference": -0.045, "mean_absolute_difference_as_percent_of_the_mean_size": 3.7, "mean_absolute_difference_in_changes_between_members_as_percent_of_their_mean_size": 5.4}}}, {"quantity": "Br 3d5/2 binding energy from the clean face's vacuum level, in eV", "methods_and_checks": ["Plane-wave PAW DFT in VASP 6.6.1, as the difference of total energies with and without a core hole, corrected on a surface for the hole's periodic images. Each functional takes the same structure, which r²SCAN+rVV10 in our DFT code relaxed, mostly from a learned potential's proposal. Each element's binding energies are tied to one measured line, so the functionals' agreement on their size shows little, and it's their changes between members that test them. The runs have a frozen core, and on our test molecules r²SCAN's 2p shifts of Al, Si, P and S were on average 6 to 7% larger than all-electron PySCF's, by up to 0.6 eV, and some metals' were off by as large a share or more. A small shift whose initial- and final-state parts nearly cancel can be off by a larger one. A member with unlike atoms of an element gives the sort that its note names. Unless the quantity names an element, that atom can be of another element from one member to the next, as the one that binds comes first. Outside metals each face has its own zero, its vacuum level, so a change of binding energy between faces includes that of their potentials, and spectra wouldn't show it as it stands. Members can differ in their site and coverage, and their own records have the known errors."], "members": [{"member": "bare monoclinic HfO₂(-111)", "note": "3d5/2 of Br, bonded to 2 Hf of the surface; its sort is unchecked against measurements", "r²SCAN": 73.55, "HSE06": 73.55, "PBEsol": 73.62}, {"member": "hydroxylated monoclinic HfO₂(-111), with 2.3 terminal OH and 2.3 bridging OH per nm²", "note": "3d5/2 of Br, bonded to Hf of the surface; its sort is unchecked against measurements", "r²SCAN": 72.99, "HSE06": 72.98, "PBEsol": 73.08}], "agreement": {"margin": 0.1, "all methods": {"on_each_member's_sign": {"agree": 2, "disagree": 0}, "on_each_pair's_order": {"agree": 1, "disagree": 0}}, "HSE06 against r²SCAN": {"on_each_member's_sign": {"agree": 2, "disagree": 0}, "on_each_pair's_order": {"agree": 1, "disagree": 0}, "mean_difference": -0.005, "mean_absolute_difference_as_percent_of_the_mean_size": 0.0, "mean_absolute_difference_in_changes_between_members_as_percent_of_their_mean_size": 1.8}, "PBEsol against r²SCAN": {"on_each_member's_sign": {"agree": 2, "disagree": 0}, "on_each_pair's_order": {"agree": 1, "disagree": 0}, "mean_difference": 0.08, "mean_absolute_difference_as_percent_of_the_mean_size": 0.1, "mean_absolute_difference_in_changes_between_members_as_percent_of_their_mean_size": 3.6}}}, {"quantity": "shift from free SiBr4's Br bonded to Si, in eV", "methods_and_checks": ["Plane-wave PAW DFT in VASP 6.6.1, as the difference of total energies with and without a core hole, corrected on a surface for the hole's periodic images. Each functional takes the same structure, which r²SCAN+rVV10 in our DFT code relaxed, mostly from a learned potential's proposal. Each element's binding energies are tied to one measured line, so the functionals' agreement on their size shows little, and it's their changes between members that test them. The runs have a frozen core, and on our test molecules r²SCAN's 2p shifts of Al, Si, P and S were on average 6 to 7% larger than all-electron PySCF's, by up to 0.6 eV, and some metals' were off by as large a share or more. A small shift whose initial- and final-state parts nearly cancel can be off by a larger one. A member with unlike atoms of an element gives the sort that its note names. Unless the quantity names an element, that atom can be of another element from one member to the next, as the one that binds comes first. Outside metals each face has its own zero, its vacuum level, so a change of binding energy between faces includes that of their potentials, and spectra wouldn't show it as it stands. Members can differ in their site and coverage, and their own records have the known errors."], "members": [{"member": "bare monoclinic HfO₂(-111)", "note": "3d5/2 of Br, bonded to 2 Hf of the surface; counted from free SiBr4's Br bonded to Si; its sort is unchecked against measurements", "r²SCAN": -2.99, "HSE06": -2.99, "PBEsol": -2.9}, {"member": "hydroxylated monoclinic HfO₂(-111), with 2.3 terminal OH and 2.3 bridging OH per nm²", "note": "3d5/2 of Br, bonded to Hf of the surface; counted from free SiBr4's Br bonded to Si; its sort is unchecked against measurements", "r²SCAN": -3.55, "HSE06": -3.56, "PBEsol": -3.45}], "agreement": {"margin": 0.1, "all methods": {"on_each_member's_sign": {"agree": 2, "disagree": 0}, "on_each_pair's_order": {"agree": 1, "disagree": 0}}, "HSE06 against r²SCAN": {"on_each_member's_sign": {"agree": 2, "disagree": 0}, "on_each_pair's_order": {"agree": 1, "disagree": 0}, "mean_difference": -0.005, "mean_absolute_difference_as_percent_of_the_mean_size": 0.2, "mean_absolute_difference_in_changes_between_members_as_percent_of_their_mean_size": 1.8}, "PBEsol against r²SCAN": {"on_each_member's_sign": {"agree": 2, "disagree": 0}, "on_each_pair's_order": {"agree": 1, "disagree": 0}, "mean_difference": 0.095, "mean_absolute_difference_as_percent_of_the_mean_size": 2.9, "mean_absolute_difference_in_changes_between_members_as_percent_of_their_mean_size": 1.8}}}, {"quantity": "shift from the substrate's own line, of a surface atom that the species has changed, in eV", "methods_and_checks": ["Plane-wave PAW DFT in VASP 6.6.1, as the difference of total energies with and without a core hole, corrected on a surface for the hole's periodic images. Each functional takes the same structure, which r²SCAN+rVV10 in our DFT code relaxed, mostly from a learned potential's proposal. Each element's binding energies are tied to one measured line, so the functionals' agreement on their size shows little, and it's their changes between members that test them. The runs have a frozen core, and on our test molecules r²SCAN's 2p shifts of Al, Si, P and S were on average 6 to 7% larger than all-electron PySCF's, by up to 0.6 eV, and some metals' were off by as large a share or more. A small shift whose initial- and final-state parts nearly cancel can be off by a larger one. A member with unlike atoms of an element gives the sort that its note names. Unless the quantity names an element, that atom can be of another element from one member to the next, as the one that binds comes first. Outside metals each face has its own zero, its vacuum level, so a change of binding energy between faces includes that of their potentials, and spectra wouldn't show it as it stands. Members can differ in their site and coverage, and their own records have the known errors."], "members": [{"member": "bare monoclinic HfO₂(-111)", "note": "4f7/2 of surface Hf bonded to 6 O, and to Br of the species; its sort is unchecked against measurements", "r²SCAN": 0.01, "HSE06": 0.01, "PBEsol": 0.0}, {"member": "hydroxylated monoclinic HfO₂(-111), with 2.3 terminal OH and 2.3 bridging OH per nm²", "note": "4f7/2 of surface Hf bonded to 6 O, and to Br of the species; its sort is unchecked against measurements", "r²SCAN": 0.28, "HSE06": 0.31, "PBEsol": 0.25}], "agreement": {"margin": 0.1, "all methods": {"on_each_member's_sign": {"agree": 1, "disagree": 0, "too_close_to_tell": 1}, "on_each_pair's_order": {"agree": 1, "disagree": 0}}, "HSE06 against r²SCAN": {"on_each_member's_sign": {"agree": 1, "disagree": 0, "too_close_to_tell": 1}, "on_each_pair's_order": {"agree": 1, "disagree": 0}, "mean_difference": 0.015, "mean_absolute_difference_as_percent_of_the_mean_size": 10.3, "mean_absolute_difference_in_changes_between_members_as_percent_of_their_mean_size": 11.1}, "PBEsol against r²SCAN": {"on_each_member's_sign": {"agree": 1, "disagree": 0, "too_close_to_tell": 1}, "on_each_pair's_order": {"agree": 1, "disagree": 0}, "mean_difference": -0.02, "mean_absolute_difference_as_percent_of_the_mean_size": 13.8, "mean_absolute_difference_in_changes_between_members_as_percent_of_their_mean_size": 7.4}}}]}